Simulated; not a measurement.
{"formula": "Sr2RhP", "space_group": "R3m", "property": "relaxed structure and formation energy", "method": {"name": "r²SCAN+rVV10", "program": "dft", "known_error": "On layered crystals in our tests, it missed measured formation enthalpies by 0.08 eV per atom and volumes by 1.9% on average. Its competing phases and elements may have used any of our builds. Put on one zero, their energies agreed within 0.13 meV per atom in nine of ten, but about one magnetic run in fifty ended in another state."}, "notes": ["A learned potential took the relaxation's first steps, and DFT finished it. No distortion of lower symmetry was looked for, except any that an order of spins or orbitals brings, so the crystal may be unstable against one.", "The hull is built from a list of measured and predicted phases of these elements, in the same method. Most of those were relaxed by a learned potential and then loosely by DFT, which in a few left the potential's cell as it was.", "In our tests the cohesive energies of 22 transition metals missed by 0.4 eV per atom on average, and a compound carries its elements' errors in proportion.", "The states at the Fermi level are averaged over about 0.1 eV.", "A label such as Sr1 counts that element's sites, in the structure's order.", "The formation energy is relative to fcc Sr (ferromagnetic in r²SCAN+rVV10, unlike the real metal; the moments lower that metal by about 8 meV per Sr atom), fcc Rh and black P (measured enthalpies usually start from red P or else from white P, which lies higher).", "Our list of phases has no other structure of this formula, so none was compared."], "values": {"formation_energy_eV_per_atom": -0.831, "energy_above_hull_meV_per_atom": 72, "cohesive_energy_eV_per_atom": 4.14, "band_gap_eV": 0.0, "states_at_fermi_level_per_eV_per_atom": 0.78, "unenhanced_sommerfeld_coefficient_mJ_per_K2_per_mol_of_atoms": 1.85, "density_g_per_cm3": 4.26, "volume_Å3_per_atom": 30.15, "magnetic_order": "none", "dimensions_of_bonding": 2, "is_polar": true, "nearest_neighbours_Å": {"Rh–P": 2.4, "Sr–P": 3.13, "Sr–Rh": 3.13}, "neighbours": {"Sr1": "3 Rh at 3.13 Å and 3 P at 3.13 Å", "Sr2": "3 P at 3.13 Å and 3 Rh at 3.13 Å", "Rh": "3 P at 2.40 Å and 6 Sr at 3.13 Å [RhP₃ trigonal plane]", "P": "3 Rh at 2.40 Å and 6 Sr at 3.13 Å"}, "lowest_mixture_of_other_formulas": [{"formula": "Sr5P3", "space_group": "P6_3/mcm", "share_of_atoms": 0.571, "formation_energy_eV_per_atom": -1.217, "structure_is_by_analogy": true}, {"formula": "SrRh2", "space_group": "Fd-3m", "share_of_atoms": 0.321, "formation_energy_eV_per_atom": -0.263, "structure_is_from": "the Materials Project"}, {"formula": "SrRhP", "space_group": "P2_13", "share_of_atoms": 0.107, "formation_energy_eV_per_atom": -1.147, "structure_is_by_analogy": true}], "energy_above_that_mixture_meV_per_atom": 72}, "structure": {"cell": {"a": 4.15, "c": 24.259}, "sites": [["Sr", "3a", 0, 0, 0], ["Sr", "3a", 0, 0, 0.1658], ["Rh", "3a", 0, 0, 0.4161], ["P", "3a", 0, 0, 0.7498]], "relaxed_in": "r²SCAN+rVV10", "before_relaxation": {"source": "a calculated one from the Alexandria database", "space_group": "R3m", "cell": {"a": 4.2, "c": 24.21}, "sites": [["Sr", "3a", 0, 0, 0], ["Sr", "3a", 0, 0, 0.1647], ["Rh", "3a", 0, 0, 0.4155], ["P", "3a", 0, 0, 0.7492]]}}, "notes_on_the_results": {"notes": ["Through its 3 P, each Sr shares a face with 1 Sr, edges with 3 Rh, and corners with 12 Sr (Sr–P–Sr 83 to 135°) and 3 Rh. Through its 3 P, Rh shares edges with 6 Sr, and corners with 6 Sr and 6 Rh (Rh–P–Rh 120°).", "The strongest bonds, judged by their lengths, form layers, and the shortest contact between those is Sr–Sr at 4.72 Å.", "No lower state came from starting with parallel or opposed spins."]}, "run_times": {"relaxation_and_ground_state": ["The learned potential PET-MAD, first guess at the structure, which DFT may not use (4 atoms): 14 s on 4 vCPUs (Intel Xeon).", "r²SCAN+rVV10 single point, 6 runs: from 7 s (4 atoms, 392 k-points, light settings) to 14 s (8 atoms, 169 k-points, spin-polarised, light settings) on 4 vCPUs (AMD EPYC), summing to 63 s.", "r²SCAN+rVV10 single point, 2 runs (8 atoms, 196 k-points, spin-polarised, light settings): 10 to 13 s each on 16 vCPUs (AMD EPYC).", "r²SCAN+rVV10 relaxation (4 atoms, 392 k-points, 6 steps): 23 s on 4 vCPUs (AMD EPYC).", "r²SCAN+rVV10 relaxation (4 atoms, 2,048 k-points, 5 steps): 19 s on 16 vCPUs (AMD EPYC).", "r²SCAN+rVV10 single point with band energies (4 atoms, 400 k-points, bands at 213 k-points): 21 s on 4 vCPUs (AMD EPYC).", "Together these used 19 vCPU-minutes."]}}